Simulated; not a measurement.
{"formula": "AgScS2", "space_group": "P-3m1", "property": "point defect", "of": {"defect": "S vacancy"}, "method": {"name": "DD-RSH-CAM supercell at one k-point, with the atoms held where r²SCAN left them after a search in PBEsol, and corrected for its size", "program": "VASP 6.6.1, with our DFT code for the band gap and the permittivities, our DFT code for the step to the valence-band top, and pydefect 0.10.1 for the correction", "known_error": "Seven anion vacancies' levels were 0.2 eV from measured ones on average. Any check of this hybrid's levels against measurement, here or in the notes, used r²SCAN's step from the supercell's highest filled level to the valence-band top. None was repeated with the hybrid's own step, which is used here. That step is calculated in our DFT code, and is taken to be the same in VASP."}, "notes": ["Charges from +2 to 0 were calculated, in a supercell of 48 atoms whose images lie 9.8 Å apart. There, at one mean-value k-point, away from Γ, VASP relaxed six defect structures with PBEsol, and then, with r²SCAN, the best at each charge that the defect held. A relaxation stops, often at its first step in the second functional, once it is predicted to gain under 4 meV more in the first or 8 meV in the second, and that gain is counted. One that runs out of steps may have up to 50 meV left. The size correction (after Kumagai and Oba) uses a static permittivity of 15 to 30 by axis.", "The remaining notes are on the crystal's structure and ground state.", "r²SCAN puts Cu's and Ag's filled d levels too high, so such a compound's gap is typically 0.6 to 1.1 eV too narrow, and can close."], "caution": "Some of these results are doubtful; see the notes after them.", "values": {"host_band_gap_eV": 2.21, "stable_charges": [2, 0], "further_charges_may_be_stable": true, "transition_levels": [{"charges": "+2/0", "above_valence_band_eV": 1.14, "below_conduction_band_eV": 1.07}]}, "structure": {"cell": {"a": 3.718, "c": 6.434}, "sites": [["Ag", "1a", 0, 0, 0], ["Sc", "1b", 0, 0, 0.5], ["S", "2d", "1/3", "2/3", 0.2739]], "relaxed_in": "r²SCAN", "starting_structure": "a calculated one from the Open Quantum Materials Database"}, "ground_state": {"method": "r²SCAN", "program": "our DFT code", "energy_above_hull_meV_per_atom": 0, "magnetic_order": "none"}, "notes_on_the_results": {"notes": ["VASP then ran DD-RSH-CAM on three of the defect's structures and on the perfect cell, with the atoms held. Those are the states that were stable in r²SCAN or might become so, and the hybrid hasn't tested any other charge. The valence-band top is the perfect cell's highest level, moved by DD-RSH-CAM's own step from its k-point to the true top, and the gap of 2.2 eV is DD-RSH-CAM's by our DFT code. The step from the perfect cell's highest filled level to the valence-band top is 0.38 eV, by two DD-RSH-CAM runs in our DFT code on r²SCAN's structures: the perfect supercell at its one k-point, and the crystal's own cell on a k-mesh. Having only one k-point shifts that level, usually downwards through the exact exchange, and counting the step from it cancels that error. DD-RSH-CAM's share of exact exchange falls from 100% at short range to 11% at long range, which is the inverse of the crystal's electronic permittivity, and is half way between at 0.4 Å.", "As the Fermi level rises through the gap, the defect's charge goes from +2 to 0. (+2/0) lies 1.14 eV above the valence-band top and 1.07 eV below the conduction-band bottom. It takes more than one electron at once (negative U), and there the charge +1 lies 0.14 eV higher. No negative state was found to be stable in the gap.", "Counting from the valence-band top, the study from r²SCAN's energies, in HSE06's gap of 1.9 eV, has (+2/0) at 0.89 eV. That puts (+2/0) 1.04 eV below HSE06's conduction-band bottom.", "At a charge of +2, its 3 nearest Sc (at first 2.59 Å away) move about 0.25 Å outwards, and its 3 nearest Ag (at first 2.78 Å away) move about 0.1 Å outwards. At a charge of 0, its 3 nearest Sc (at first 2.59 Å away) move about 0.15 Å outwards, and its 3 nearest Ag (at first 2.78 Å away) move about 0.75 Å inwards.", "No run was made at a negative charge, since the search stops where PBEsol shows no level of the defect's own for more electrons, so such a state isn't ruled out.", "Another form of this crystal is 4 meV per atom lower, so this one may be unstable to a distortion that this supercell can't hold."]}, "run_times": {"this_property": ["Our DFT code, r²SCAN DFPT permittivity and Born charges with their ground state (4 atoms, 243 k-points, further k-points of its own for the field's response): 34 s on 4 vCPUs (AMD EPYC).", "Our DFT code, RPA@r²SCAN dielectric matrix at one q-point with its ground state (4 atoms, 9 k-points, 691 empty bands, 150 eV screening cutoff): 3 s on 4 vCPUs (AMD EPYC).", "Our DFT code, DD-RSH-CAM single point (4 atoms, 243 k-points): 15 s on 16 vCPUs (Intel Xeon).", "Our DFT code, DD-RSH-CAM's screened stand-in single point with band energies (4 atoms, 243 k-points, bands at 3 k-points): 32 s on 16 vCPUs (Intel Xeon).", "Our DFT code, r²SCAN single point (4 atoms, 144 k-points): 7 s on 4 vCPUs (Intel Xeon).", "Our DFT code, HSE06 single point with band energies (4 atoms, 243 k-points, bands at 3 k-points): 30 s on 16 vCPUs (Intel Xeon).", "Our DFT code, r²SCAN single point with band energies (4 atoms, 288 k-points, bands at 4 k-points): 8 s on 4 vCPUs (Intel Xeon).", "Our DFT code, r²SCAN DFPT Γ-point phonons, permittivity and Born charges with their ground state (4 atoms, 243 k-points, further k-points of its own for the field's response): 41 s on 4 vCPUs (AMD EPYC).", "Our DFT code, r²SCAN DFPT Γ-point phonons with their ground state (4 atoms, 972 k-points): 13 s on 16 vCPUs (AMD EPYC).", "pydefect, finite-size charge corrections, 8 runs: 2 s each on 4 vCPUs (AMD EPYC), summing to 16 s.", "Our DFT code, DD-RSH-CAM single point of the perfect supercell for the step to the valence-band top (48 atoms, 1 k-point): 45 s on 16 vCPUs (Intel Xeon).", "Our DFT code, DD-RSH-CAM single point with band edges for the step to the valence-band top (4 atoms, 256 k-points): 17 s on 16 vCPUs (Intel Xeon).", "Its runs, timed or not, include those on the perfect crystal, and the semilocal search for the defect's structures."]}}